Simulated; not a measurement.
{"formula": "K2SrCu2Cl6", "space_group": "C2/m", "property": "refractive index and optical absorption", "method": {"name": "r²SCAN+rVV10 by independent particles, moved to HSE06's gap, without excitons, local fields, phonons or spin–orbit coupling", "program": "dft", "known_error": "In our tests on 54 crystals with direct gaps over 1.2 eV, it missed the refractive index measured below the gap by 3% on average, while Abbe numbers were about a quarter too high, and absorption near the edge was often only half the measured."}, "notes": ["The onsets rest on HSE06's gap, which is too narrow in such halides, and leave out excitons, which lower a real edge and so take back part of that error. In our tests on five, that gap lay from 1.5 eV under the measured edge of absorption to 0.3 above it.", "The remaining notes are on the crystal's structure and ground state.", "r²SCAN binds monovalent Cu in halides too weakly against divalent Cu and the metal, by 0.3 to 0.5 eV for each Cu atom in our tests against measurement. So it makes the real CuCl, CuBr and CuI unstable, and halides with less Cu too stable.", "r²SCAN+rVV10 puts Cu's and Ag's filled d levels too high, so such a compound's gap is typically 1 to 2 eV too narrow, and can close."], "values": {"refractive_index_at_long_wavelengths": 1.68, "electronic_permittivity": 2.81, "refractive_index_at_589_nm": 1.7, "refractive_index_at_589_nm_by_polarisation": {"at 7° from c": 1.69, "along b": 1.7, "nearly perpendicular to the bc plane": 1.72}, "birefringence_at_long_wavelengths": 0.034, "birefringence_at_589_nm": 0.034, "abbe_number": 35, "onset_of_direct_absorption_at_1_per_μm_eV": 4.38, "onset_above_band_gap_eV": 0.32, "onset_of_direct_absorption_at_10_per_μm_eV": 4.99, "direct_absorption_at_589_nm_per_μm": 0, "efficiency_of_an_ideal_solar_cell_0.5_μm_thick_by_direct_absorption_percent": 0.0}, "structure": {"cell": {"a": 12.623, "b": 7.366, "c": 7.482, "beta": 119.84}, "sites": [["K", "4i", 0.2323, 0, 0.6958], ["Sr", "2a", 0, 0, 0], ["Cu", "4i", 0.4553, 0, 0.2998], ["Cl", "4i", 0.2533, 0, 0.1264], ["Cl", "8j", 0.0669, 0.2535, 0.3277]], "relaxed_in": "r²SCAN+rVV10", "starting_structure": "a calculated one from the Alexandria database"}, "ground_state": {"method": "r²SCAN+rVV10", "program": "dft", "energy_above_hull_meV_per_atom": 74, "magnetic_order": "none"}, "notes_on_the_results": {"notes": ["Every transition is moved up by 1.43 eV, which makes the least direct gap 4.14 eV, as in HSE06. The band gap in HSE06 is 4.07 eV, and without phonons nothing is absorbed between the two.", "The transition across r²SCAN+rVV10's least direct gap, at Γ, is forbidden or nearly so: its Kane energy 2|p|²/m is under 0.01 eV. The first transition at that point whose mean Kane energy is 1 eV or more lies 2.97 eV higher.", "Some polarisation reaches 1 per μm at 4.24 eV, and at 4.62 eV all of them do, a spread of 0.38 eV. The first polarisation lies along b and the last at 19° from c, 90° apart.", "Up to 11 eV, the mean ε₂, smoothed by 0.1 eV, has 5 peaks, of which the lowest in energy and the most prominent are 1.3 at 5.2 eV, 1.4 at 6.5 eV, 3.5 at 9.2 eV and 3.8 at 10.4 eV."]}, "run_times": {"this_property": ["HSE06 single point with band energies (11 atoms, 30 k-points, bands at 4 k-points): 20 s on 16 vCPUs (Intel Xeon).", "r²SCAN+rVV10 single point with independent-particle optics (11 atoms, 60 k-points, 114 bands, k·p interpolation between the k-points): 70 s on 4 vCPUs (Intel Xeon).", "r²SCAN+rVV10 single point with independent-particle optics (11 atoms, 60 k-points, 1 k-point for the optics, 29 empty bands): 43 s on 4 vCPUs (Intel Xeon).", "Together these used 13 vCPU-minutes."]}}